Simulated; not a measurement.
{"formula": "Tl3CeDy2S6", "space_group": "C2/m", "property": "magnetic ground state among collinear orders", "method": {"name": "r²SCAN+rVV10", "program": "our DFT code", "known_error": "On compounds of Ce, Yb and the actinides in our tests, it told rightly whether a magnet has a net moment or is an antiferromagnet in 29 of 41, and gave moments to 30 of 43 that have no magnetic order. Its competing phases and elements may have used any of our builds. Put on one zero, their energies agreed within 0.13 meV per atom in nine of ten, but about one magnetic run in fifty ended in another state."}, "notes": ["The moments are spins alone, and a site's is that within a sphere whose radius is about 0.4 of its atom's shortest bond.", "Dy is calculated as trivalent, with its 4f electrons held in the core, so their moment and levels are left out. Its PAW file is pslibrary's, regenerated with an added f projector that was set by agreement with VASP.", "r²SCAN leaves the 4f electron of trivalent Ce at the Fermi level, which can make an insulator a metal. A partly filled 4f shell has several states in r²SCAN, and a calculation can end in one that is up to 0.1 eV per atom above the lowest.", "The ground state leaves out spin–orbit coupling, which may narrow or close its gap.", "The moment on Ce is the spin alone, without the orbital moment, which opposes the spin and is usually larger."], "caution": "Some of these results are doubtful; see the notes after them.", "structure": {"cell": {"a": 7.025, "b": 12.161, "c": 7.79, "beta": 107.47}, "sites": [["Tl", "2a", 0, 0, 0], ["Tl", "4g", 0, 0.335, 0], ["Ce", "2d", 0, 0.5, 0.5], ["Dy", "4h", 0, 0.1667, 0.5], ["S", "4i", 0.2228, 0, 0.7001], ["S", "8j", 0.2397, 0.3279, 0.7028]], "relaxed_in": "r²SCAN+rVV10", "starting_structure": "a calculated one from the Alexandria database"}, "values": {"magnetic_order_without_the_4f_moments_of_Dy": "antiferromagnetic", "kind_of_order_is_decided_in_this_method": false, "net_moment_without_the_4f_moments_of_Dy_μB_per_formula_unit": 0.0, "site_moments_without_the_4f_moments_of_Dy_μB": {"Ce": [0.99, -0.99]}, "list_of_orders": [{"order": "the ground state's order (spins opposed in 2/3 of the Ce–Ce pairs at 7.02 Å and all at 7.79 Å)", "energy_meV_per_magnetic_atom": -0.6}, {"order": "spins opposed in 2/3 of the Ce–Ce pairs at 7.02 Å and none at 7.79 Å", "energy_meV_per_magnetic_atom": -0.6}, {"order": "parallel spins", "energy_meV_per_magnetic_atom": 0}, {"order": "spins opposed in none of the Ce–Ce pairs at 7.02 Å and all at 7.79 Å", "energy_meV_per_magnetic_atom": 0.2}]}, "ground_state": {"method": "r²SCAN+rVV10", "program": "our DFT code", "energy_above_hull_meV_per_atom": 4}, "notes_on_the_results": {"notes": ["The values with spin–orbit coupling rest on a further run, with no atom moved and the spins started along c. All the others leave it out. That run, and the one without it on the same k-points, are VASP's in r²SCAN, since our DFT code can't add it with our PAW files that hold 4f electrons in the core. VASP's hold them there too. A small change in Ce's spin doesn't show that the coupling matters little.", "By their coarse meshes of k-points, the list's energies can be several meV off.", "The magnetic order is undecided, since the states that were compared may fill their orbitals differently. The values are for the one that ends lowest. Spins are opposed in 2/3 of the Ce–Ce pairs at 7.02 Å and in all at 7.79 Å. The spins form alternating (1 1 −1) layers, 5.3 Å apart. With its spins parallel, the net moment is 1.00 μB per formula unit, which counts the spin outside the spheres too.", "This is the lowest state found from seven collinear starts. The list's distances and energies, per Ce, are from rougher runs with fewer k-points, on the structure relaxed from parallel spins. With the full k-points, and relaxed only where that promised a gain, this state lies 67 meV per Ce below parallel spins. Relaxing this order promised next to no gain, so its structure is the one to which the parallel start relaxed. The list leaves out the state without moments, which lies at +678.", "In our runs on such 4f spins, the parallel order and the best opposed one mostly lie within a few meV, so a difference this large probably comes from another filling of the 4f orbitals. So the order is in doubt.", "The spins lie far apart for so large a coupling. So the final difference probably comes from a distortion or a state that only one of the orders reached.", "A further run in VASP shows that spin–orbit coupling may open, close or invert a gap in the ground state.", "Beside the open 4f shell of trivalent Ce, the gap in r²SCAN+rVV10 usually opens at the 4f levels, and one of this size was typically a third of HSE06's in our tests."]}}